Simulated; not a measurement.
{"material": "β-Ga₂O₃/β-Al₀.₇₅Ga₁.₂₅O₃ on β-Al₀.₇₅Ga₁.₂₅O₃(001)", "family": "junctions of β-Ga₂O₃'s alloys", "design": {"substrate": "beta-Al0.75Ga1.25O3", "face": "001", "first": "beta-Ga2O3", "second": "beta-Al0.75Ga1.25O3"}, "junction": "β-Ga₂O₃/β-Al₀.₇₅Ga₁.₂₅O₃ on β-Al₀.₇₅Ga₁.₂₅O₃(001)", "structure": "β-gallia", "substrate": "β-Al₀.₇₅Ga₁.₂₅O₃", "face": "(001)", "method": {"program": "dft", "version": "0.2.0 for most permittivities and relaxations of superlattices", "settings": "PAW at 520 eV. Each layer is relaxed in r²SCAN as a strained bulk crystal. Its band edges are those of a dielectric-dependent hybrid, which is PBE0 with its share of exact exchange set once to the inverse of the layer's electronic permittivity in r²SCAN. r²SCAN adds the shifts from a finer k-mesh and from spin–orbit coupling. The potentials at the atoms of an r²SCAN superlattice line up the two layers, whose middles are held while the interfaces relax, and the barriers are the mean of its two interfaces'."}, "check_against_measurements": {"summary": "The barrier for electrons was compared with 10 measured junctions of β-(Al,Ga)₂O₃ on β-Ga₂O₃ (Bhuiyan et al., 2020, 2021 and 2023; Wakabayashi et al., 2018), each a valence offset from photoemission plus measured gaps, with up to 52% Al, which was rounded to eighths. Its mean error was 0.07 eV in a value and 0.12 eV in a change between two junctions, but nine of the ten come from one laboratory and are uncertain by 0.15 to 0.2 eV, and four are on (100), which isn't offered here since its calculated value depends by up to 0.2 eV on where the alloy's cell is cut. The barrier for holes, on which the type of alignment rests, failed its check, and the face's effect, alloys with In or more Al, other substrates and the gaps are unchecked.", "properties": {"barrier for electrons": {"bar": "met", "least_change_taken_as_resolved": "0.2 eV"}}, "failed": {"barrier for holes": "an error in a change of 0.133 eV, against a bar of 0.06 and 0.125 for predicting no change"}}, "warnings": "An alloy is one small ordered cell, the interfaces are undoped, and the atoms don't vibrate. Whether a layer could be grown, or would relax its strain, separate or take another structure, is untested.", "definitions": "The barrier for electrons is the second layer's conduction edge less the first's, and that for holes is the first's valence edge less the second's. Of the four methods, the last is the result, and the only one that the check against measurements speaks of. The substrate only sets the lattice in the plane. Strain is positive under tension, against a lattice that in an alloy is interpolated linearly between calculated ones.", "barriers_from_the_first_layer_into_the_second_eV": {"r²SCAN": {"electrons": 0.621, "holes": -0.128}, "HSE06": {"electrons": 0.591, "holes": -0.123}, "dielectric-dependent hybrid": {"electrons": 0.687, "holes": 0.04}, "that hybrid with spin–orbit coupling": {"electrons": 0.687, "holes": 0.039}}, "calculated_alignment": "between straddling and staggered, as one barrier is under 0.1 eV", "layers": [{"material": "β-Ga₂O₃", "is_an_ordered_model_of_an_alloy": false, "strains_along_the_cell_vectors_in_the_plane_percent": [-1.37, -1.58], "principal_strains_in_the_plane_percent": [-1.58, -1.37], "strain_along_the_growth_percent": 0.97, "mean_bonds_A": {"Ga–O": 1.984, "Ga–O in tetrahedra": 1.837}, "electronic_permittivity_r2scan": 3.76, "share_of_exact_exchange": 0.266, "orbitals_of_the_edges_r2scan": {"valence": {"O 2p": 0.986, "Ga 3d": 0.007}, "conduction": {"O 2s": 0.322, "O 2p": 0.009, "Ga 4s": 0.651, "Ga 4p": 0.017}}, "gap_eV": {"r²SCAN": 3.164, "HSE06": 4.322, "dielectric-dependent hybrid": 5.209, "that hybrid with spin–orbit coupling": 5.21}, "structure_before_relaxing_A": {"symbols": ["O", "O", "O", "O", "O", "O", "O", "O", "O", "O", "O", "O", "Ga", "Ga", "Ga", "Ga", "Ga", "Ga", "Ga", "Ga"], "cell": [[12.086, 0.0, 0.0], [0.0, 2.991, 0.0], [-1.399046, 0.0, 5.691607]], "positions": [[1.840295, 0.0, 0.626077], [7.883295, 1.4955, 0.626077], [5.635101, 0.0, 1.462743], [11.678101, 1.4955, 1.462743], [9.383739, 0.0, 2.487232], [3.340739, 1.4955, 2.487232], [1.303215, 0.0, 3.204375], [7.346215, 1.4955, 3.204375], [5.051853, 0.0, 4.228864], [-0.991147, 1.4955, 4.228864], [8.846659, 0.0, 5.06553], [2.803659, 1.4955, 5.06553], [7.53746, 0.0, 1.787165], [1.49446, 1.4955, 1.787165], [3.149494, 0.0, 3.904442], [9.192494, 1.4955, 3.904442], [10.711456, 0.0, 1.166779], [4.668456, 1.4955, 1.166779], [-0.024502, 0.0, 4.524828], [6.018498, 1.4955, 4.524828]]}, "structure_after_relaxing_A": {"symbols": ["O", "O", "O", "O", "O", "O", "O", "O", "O", "O", "O", "O", "Ga", "Ga", "Ga", "Ga", "Ga", "Ga", "Ga", "Ga"], "cell": [[12.086, 0.0, 0.0], [0.0, 2.991, 0.0], [-1.382081, 0.0, 5.695658]], "positions": [[1.874314, 0.0, 0.633023], [7.917314, 1.4955, 0.633023], [5.635265, 0.0, 1.439405], [11.678265, 1.4955, 1.439405], [9.398307, -0.0, 2.49823], [3.355307, 1.4955, 2.49823], [1.305612, 0.0, 3.197428], [7.348612, 1.4955, 3.197428], [5.068653, -0.0, 4.256253], [-0.974347, 1.4955, 4.256253], [8.829605, -0.0, 5.062635], [2.786605, 1.4955, 5.062635], [7.519943, -0.0, 1.80161], [1.476943, 1.4955, 1.80161], [3.183976, 0.0, 3.894048], [9.226976, 1.4955, 3.894048], [10.671708, 0.0, 1.14091], [4.628708, 1.4955, 1.14091], [0.03221, 0.0, 4.554748], [6.07521, 1.4955, 4.554748]]}}, {"material": "β-Al₀.₇₅Ga₁.₂₅O₃", "is_an_ordered_model_of_an_alloy": true, "strains_along_the_cell_vectors_in_the_plane_percent": [0.0, 0.0], "principal_strains_in_the_plane_percent": [-0.0, 0.0], "strain_along_the_growth_percent": -0.12, "mean_bonds_A": {"Al–O": 1.936, "Ga–O": 1.987, "Ga–O in tetrahedra": 1.843}, "electronic_permittivity_r2scan": 3.45, "share_of_exact_exchange": 0.29, "orbitals_of_the_edges_r2scan": {"valence": {"O 2p": 0.98, "Ga 4p": 0.008}, "conduction": {"O 2s": 0.309, "O 2p": 0.052, "Al 3s": 0.131, "Ga 4s": 0.496, "Ga 4p": 0.011}}, "gap_eV": {"r²SCAN": 3.657, "HSE06": 4.79, "dielectric-dependent hybrid": 5.936, "that hybrid with spin–orbit coupling": 5.937}, "structure_before_relaxing_A": {"symbols": ["O", "O", "O", "O", "O", "O", "O", "O", "O", "O", "O", "O", "Al", "Al", "Al", "Ga", "Ga", "Ga", "Ga", "Ga"], "cell": [[12.086, 0.0, 0.0], [0.0, 2.991, 0.0], [-1.378429, 0.0, 5.569971]], "positions": [[1.842563, 0.0, 0.612697], [7.885563, 1.4955, 0.612697], [5.6404, 0.0, 1.431483], [11.6834, 1.4955, 1.431483], [9.392749, 0.0, 2.434077], [3.349749, 1.4955, 2.434077], [1.314823, 0.0, 3.135894], [7.357823, 1.4955, 3.135894], [5.067172, 0.0, 4.138489], [-0.975828, 1.4955, 4.138489], [8.865009, 0.0, 4.957274], [2.822009, 1.4955, 4.957274], [7.543933, 0.0, 1.748971], [1.500933, 1.4955, 1.748971], [3.163638, 0.0, 3.821], [9.206638, 1.4955, 3.821], [10.715682, 0.0, 1.141844], [4.672682, 1.4955, 1.141844], [-0.008111, 0.0, 4.428127], [6.034889, 1.4955, 4.428127]]}, "structure_after_relaxing_A": {"symbols": ["O", "O", "O", "O", "O", "O", "O", "O", "O", "O", "O", "O", "Al", "Al", "Al", "Ga", "Ga", "Ga", "Ga", "Ga"], "cell": [[12.086, 0.0, 0.0], [0.0, 2.991, 0.0], [-1.407807, 0.0, 5.5634]], "positions": [[1.835889, -0.0, 0.670861], [7.821627, 1.4955, 0.634397], [5.668664, 0.0, 1.426288], [11.758487, 1.4955, 1.457143], [9.334858, -0.0, 2.393443], [3.313077, 1.4955, 2.437972], [1.347938, 0.0, 3.127194], [7.315649, 1.4955, 3.090827], [4.972767, -0.0, 4.112704], [-0.989107, 1.4955, 4.137924], [8.827507, -0.0, 4.968665], [2.811166, 1.4955, 4.903993], [7.50264, 0.0, 1.741779], [1.508095, 1.4955, 1.780607], [3.153061, 0.0, 3.79119], [9.191885, 1.4955, 3.804368], [10.735992, 0.0, 1.164483], [4.650844, 1.4955, 1.124134], [0.026478, 0.0, 4.449962], [5.99441, 1.4955, 4.41607]]}}], "superlattice": {"thicknesses_A": {"β-Al₀.₇₅Ga₁.₂₅O₃": 13.9, "β-Ga₂O₃": 14.2}, "atoms_held": [1, 4, 7, 10, 13, 16, 19, 21, 23, 25, 26, 28, 31, 34, 37, 39, 41, 44, 46, 48, 51, 53, 54, 56, 58, 60, 63, 66, 69, 72, 75, 78, 80, 82, 85, 88, 91, 93, 95, 98], "structure_before_relaxing_A": {"symbols": ["O", "O", "O", "O", "O", "O", "O", "O", "O", "O", "O", "O", "O", "O", "O", "O", "O", "O", "O", "O", "O", "O", "O", "O", "O", "O", "O", "O", "O", "O", "Al", "Al", "Al", "Al", "Al", "Al", "Al", "Al", "Ga", "Ga", "Ga", "Ga", "Ga", "Ga", "Ga", "Ga", "Ga", "Ga", "Ga", "Ga", "O", "O", "O", "O", "O", "O", "O", "O", "O", "O", "O", "O", "O", "O", "O", "O", "O", "O", "O", "O", "O", "O", "O", "O", "O", "O", "O", "O", "O", "O", "Ga", "Ga", "Ga", "Ga", "Ga", "Ga", "Ga", "Ga", "Ga", "Ga", "Ga", "Ga", "Ga", "Ga", "Ga", "Ga", "Ga", "Ga", "Ga", "Ga"], "cell": [[12.086, 0.0, 0.0], [0.0, 2.991, 0.0], [5.11128, 0.0, 28.147645]], "positions": [[1.835889, 0.0, 0.670861], [12.514082, 0.0, 6.234261], [11.106275, 0.0, 11.797661], [7.821627, 1.4955, 0.634397], [6.41382, 1.4955, 6.197797], [5.006013, 1.4955, 11.761197], [5.668664, 0.0, 1.426288], [4.260857, 0.0, 6.989688], [2.85305, 0.0, 12.553088], [11.758487, 1.4955, 1.457143], [10.35068, 1.4955, 7.020543], [8.942873, 1.4955, 12.583943], [9.334858, 0.0, 2.393443], [7.927051, 0.0, 7.956843], [6.519244, 0.0, 13.520243], [3.313077, 1.4955, 2.437972], [1.90527, 1.4955, 8.001372], [12.583463, 1.4955, 13.564772], [1.347938, 0.0, 3.127194], [12.026131, 0.0, 8.690594], [7.315649, 1.4955, 3.090827], [5.907842, 1.4955, 8.654227], [4.972767, 0.0, 4.112704], [3.56496, 0.0, 9.676104], [11.096893, 1.4955, 4.137924], [9.689086, 1.4955, 9.701324], [8.827507, 0.0, 4.968665], [7.4197, 0.0, 10.532065], [2.811166, 1.4955, 4.903993], [13.489359, 1.4955, 10.467393], [7.50264, 0.0, 1.741779], [6.094833, 0.0, 7.305179], [4.687026, 0.0, 12.868579], [1.508095, 1.4955, 1.780607], [12.186288, 1.4955, 7.344007], [10.778481, 1.4955, 12.907407], [3.153061, 0.0, 3.79119], [1.745254, 0.0, 9.35459], [9.191885, 1.4955, 3.804368], [7.784078, 1.4955, 9.367768], [10.735992, 0.0, 1.164483], [9.328185, 0.0, 6.727883], [7.920378, 0.0, 12.291283], [4.650844, 1.4955, 1.124134], [3.243037, 1.4955, 6.687534], [13.92123, 1.4955, 12.250934], [12.112478, 0.0, 4.449962], [10.704671, 0.0, 10.013362], [5.99441, 1.4955, 4.41607], [4.586603, 1.4955, 9.97947], [9.749756, 0.0, 17.389352], [8.367675, 0.0, 23.08501], [3.706756, 1.4955, 17.389352], [14.410675, 1.4955, 23.08501], [13.510707, 0.0, 18.195734], [12.128626, 0.0, 23.891392], [7.467707, 1.4955, 18.195734], [6.085626, 1.4955, 23.891392], [5.187749, 0.0, 19.254559], [15.891668, 0.0, 24.950217], [11.230749, 1.4955, 19.254559], [9.848668, 1.4955, 24.950217], [10.563135, 0.0, 14.258099], [9.181054, 0.0, 19.953757], [7.798973, 0.0, 25.649415], [4.520135, 1.4955, 14.258099], [15.224054, 1.4955, 19.953757], [13.841973, 1.4955, 25.649415], [14.326176, 0.0, 15.316924], [12.944095, 0.0, 21.012582], [11.562014, 0.0, 26.70824], [8.283176, 1.4955, 15.316924], [6.901095, 1.4955, 21.012582], [5.519014, 1.4955, 26.70824], [6.001128, 0.0, 16.123306], [4.619047, 0.0, 21.818964], [15.322966, 0.0, 27.514622], [12.044128, 1.4955, 16.123306], [10.662047, 1.4955, 21.818964], [9.279966, 1.4955, 27.514622], [15.395385, 0.0, 18.557939], [14.013304, 0.0, 24.253597], [9.352385, 1.4955, 18.557939], [7.970304, 1.4955, 24.253597], [12.441499, 0.0, 14.954719], [11.059418, 0.0, 20.650377], [9.677337, 0.0, 26.346035], [6.398499, 1.4955, 14.954719], [5.016418, 1.4955, 20.650377], [15.720337, 1.4955, 26.346035], [6.46115, 0.0, 17.897239], [5.079069, 0.0, 23.592897], [12.50415, 1.4955, 17.897239], [11.122069, 1.4955, 23.592897], [9.289733, 0.0, 15.615419], [7.907652, 0.0, 21.311077], [6.525571, 0.0, 27.006735], [3.246733, 1.4955, 15.615419], [13.950652, 1.4955, 21.311077], [12.568571, 1.4955, 27.006735]]}, "structure_after_relaxing_A": {"symbols": ["O", "O", "O", "O", "O", "O", "O", "O", "O", "O", "O", "O", "O", "O", "O", "O", "O", "O", "O", "O", "O", "O", "O", "O", "O", "O", "O", "O", "O", "O", "Al", "Al", "Al", "Al", "Al", "Al", "Al", "Al", "Ga", "Ga", "Ga", "Ga", "Ga", "Ga", "Ga", "Ga", "Ga", "Ga", "Ga", "Ga", "O", "O", "O", "O", "O", "O", "O", "O", "O", "O", "O", "O", "O", "O", "O", "O", "O", "O", "O", "O", "O", "O", "O", "O", "O", "O", "O", "O", "O", "O", "Ga", "Ga", "Ga", "Ga", "Ga", "Ga", "Ga", "Ga", "Ga", "Ga", "Ga", "Ga", "Ga", "Ga", "Ga", "Ga", "Ga", "Ga", "Ga", "Ga"], "cell": [[12.086, 0.0, 0.0], [0.0, 2.991, 0.0], [5.11128, 0.0, 28.147645]], "positions": [[1.818617, 0.0, 0.661032], [12.514082, 0.0, 6.234261], [11.093996, 0.0, 11.799827], [7.842796, 1.4955, 0.645044], [6.41382, 1.4955, 6.197797], [5.008678, 1.4955, 11.770317], [5.678843, 0.0, 1.417532], [4.260857, 0.0, 6.989688], [2.859931, 0.0, 12.575679], [11.745503, 1.4955, 1.445607], [10.35068, 1.4955, 7.020543], [8.927411, 1.4955, 12.587651], [9.340116, 0.0, 2.394052], [7.927051, 0.0, 7.956843], [6.527278, 0.0, 13.541073], [3.308134, 1.4955, 2.436666], [1.90527, 1.4955, 8.001372], [12.582625, 1.4955, 13.546648], [1.343782, 0.0, 3.122511], [12.026131, 0.0, 8.690594], [7.317036, 1.4955, 3.092844], [5.907842, 1.4955, 8.654227], [4.972034, 0.0, 4.106363], [3.56496, 0.0, 9.676104], [11.098496, 1.4955, 4.14095], [9.689086, 1.4955, 9.701324], [8.827507, 0.0, 4.968665], [7.414792, 0.0, 10.532386], [2.811166, 1.4955, 4.903993], [13.49564, 1.4955, 10.470888], [7.512242, 0.0, 1.747697], [6.094833, 0.0, 7.305179], [4.696516, 0.0, 12.8853], [1.497169, 1.4955, 1.768291], [12.186288, 1.4955, 7.344007], [10.761221, 1.4955, 12.909636], [3.147463, 0.0, 3.788397], [1.745254, 0.0, 9.35459], [9.197426, 1.4955, 3.803109], [7.784078, 1.4955, 9.367768], [10.724909, 0.0, 1.138697], [9.328185, 0.0, 6.727883], [7.911324, 0.0, 12.293616], [4.655526, 1.4955, 1.13833], [3.243037, 1.4955, 6.687534], [13.935382, 1.4955, 12.252326], [12.112478, 0.0, 4.449962], [10.703703, 0.0, 10.014437], [5.99441, 1.4955, 4.41607], [4.589273, 1.4955, 9.984437], [9.747041, 0.0, 17.384862], [8.367675, 0.0, 23.08501], [3.707277, 1.4955, 17.385143], [14.410675, 1.4955, 23.08501], [13.510707, 0.0, 18.195734], [12.130762, 0.0, 23.886548], [7.467707, 1.4955, 18.195734], [6.086288, 1.4955, 23.887024], [5.187749, 0.0, 19.254559], [15.892441, 0.0, 24.949896], [11.230749, 1.4955, 19.254559], [9.84584, 1.4955, 24.946776], [10.568811, 0.0, 14.244804], [9.181054, 0.0, 19.953757], [7.799429, 0.0, 25.654403], [4.519906, 1.4955, 14.231464], [15.224054, 1.4955, 19.953757], [13.846905, 1.4955, 25.657181], [14.325921, 0.0, 15.322077], [12.944095, 0.0, 21.012582], [11.560488, 0.0, 26.685354], [8.27516, 1.4955, 15.315962], [6.901095, 1.4955, 21.012582], [5.527429, 1.4955, 26.701657], [5.993343, 0.0, 16.123003], [4.619047, 0.0, 21.818964], [15.343238, 0.0, 27.522261], [12.043023, 1.4955, 16.124396], [10.662047, 1.4955, 21.818964], [9.279263, 1.4955, 27.517627], [15.395385, 0.0, 18.557939], [14.013914, 0.0, 24.256612], [9.352385, 1.4955, 18.557939], [7.969035, 1.4955, 24.255575], [12.442156, 0.0, 14.960117], [11.059418, 0.0, 20.650377], [9.676683, 0.0, 26.343598], [6.384711, 1.4955, 14.9564], [5.016418, 1.4955, 20.650377], [15.728184, 1.4955, 26.346261], [6.460808, 0.0, 17.898623], [5.079069, 0.0, 23.592897], [12.505452, 1.4955, 17.899463], [11.122069, 1.4955, 23.592897], [9.294806, 0.0, 15.608626], [7.907652, 0.0, 21.311077], [6.530915, 0.0, 27.020076], [3.257029, 1.4955, 15.606418], [13.950652, 1.4955, 21.311077], [12.561728, 1.4955, 27.007265]]}}, "run_times": ["r²SCAN relaxation of a strained layer in the DFT code, 2 runs (20 atoms): 31 to 34 s each on 16 vCPUs (AMD EPYC, Intel Xeon).", "r²SCAN bands and permittivity of a strained layer in the DFT code, 2 runs (20 atoms): 67 to 77 s each on 16 vCPUs (AMD EPYC).", "r²SCAN, HSE06, dielectric-dependent hybrid and spin–orbit levels of a strained layer in the DFT code, 2 runs (20 atoms): 63 to 105 s each on 16 vCPUs (AMD EPYC, Intel Xeon).", "r²SCAN relaxation of the superlattice (100 atoms): 248 s on 16 vCPUs (Intel Xeon)."]}